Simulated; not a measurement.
{"title": "SiCl₂ leaving (*Si)SiCl₃, on Si₀.₅Ge₀.₅(100)-(2×1), with one Cl on each dimer atom (after 2 Cl₂)", "sort": "elimination of a divalent product", "process": "chemical etching, by neutral molecules or atoms in a vacuum, with no ions, light or solvent", "equation": "(*Si)SiCl₃ → *SiCl + SiCl₂(g)", "notation": "A star marks an atom that is bound to the rest of the solid, a dot a dangling bond, and (g) one molecule or atom in the gas.", "surface": "Si₀.₅Ge₀.₅(100)-(2×1), with one Cl on each dimer atom. The surface had already been through (*Ge)(*GeCl)(*Si)SiCl + Cl₂(g) → (*Ge)(*Si)SiCl₂ + *GeCl₂. Then came (*Ge)(*Si)SiCl₂ + Cl₂(g) → (*Si)SiCl₃ + *GeCl. Each earlier step gave the lowest such product that a search found, whatever its barrier.", "series": [{"series": "A surface atom hands back one end group and leaves with two (the atom's end groups: Cl₃; the atom's bonds to the solid: 1; the earlier steps: 2 × Cl₂; the group that moves: Cl)", "what_changes": "the surface and its site", "here": "Si₀.₅Ge₀.₅(100)-(2×1), with one Cl on each dimer atom; site 1; (*Si)SiCl₃"}, {"series": "A surface atom hands back one end group and leaves with two (the surface: Si₀.₅Ge₀.₅(100)-(2×1), with one X on each dimer atom; the site: atom 49, (*Si)SiX₃; the atom's end groups: X₃; the atom's bonds to the solid: 1; the earlier steps: 2 × X₂; the group that moves: X)", "what_changes": "the halogen X", "here": "Cl"}], "method": {"slab": "The slab was cut from the bulk crystal, with 7 atomic layers and an H-capped back. The lowest 2 layers and their H are held. For this record DFT relaxed all but the 32 held atoms of the slab's 84 (Ge₂₈Si₂₈H₁₆Cl₁₂), in a periodic cell of 11.07 by 11.07 Å at 90° (1.22 nm²) that is 27.5 Å high.", "dft": "Plane-wave PAW DFT, with a cutoff of 510 eV (around which the plane waves fade out), a 2×2 mesh of k-points shifted from Γ by 0.5 and 0.5 of a step, Gaussian smearing of 0.01 eV and a dipole correction. Each gas is one molecule in a box, at the same cutoff. Structures were converged on r²SCAN+rVV10's own forces, to 0.03 eV/Å unless a doubt says otherwise, by our optimiser, in which a learned potential only chooses the next point. Each energy is then a single point with a search for lower electronic states, magnetic ones included. The values in HSE06-D3(BJ), rev-vdW-DF2, RPBE and ωB97M-V are such single points on r²SCAN+rVV10's structures, and not those methods' own minima or saddles. RPBE has no dispersion term, so can put a state that dispersion binds, as it does a large adsorbed molecule, far too high.", "search": "Paths were searched with the potential PET-MAD (PET-MAD-S 1.6, learned from r²SCAN without spin), with D3(BJ) added. From 3 choices of reacting atoms it relaxed 111 poses with the bonds half made, tried to climb from 16 of them to saddles, and drove the bonds from 10 other starts, and found 5 paths, repeats included. One of the lowest paths was then tried in DFT. Each saddle has a negative curvature in DFT, and was followed down on both sides. A lower path, or another reaction altogether, may exist. Beside those counts, a second search from 32 new starts, with another learned potential, offered DFT no further path. The lowest product was also sought by a second search, from new starts.", "zero_point_terms": "They are harmonic, from the vibrations of 9 atoms at and around the reacting bonds, with all the others held.", "warnings": "The optimiser's points go through the program's interface for dynamics, which can warn of a trajectory's energy whenever the search jumps to an unrelated structure. A real change of electronic state at a given structure shows against its single point, and is then listed as a doubt."}, "known_errors": ["Against seven measured activation energies of eliminations from silanes, halodisilanes and germanes in the gas, r²SCAN+rVV10 with zero-point terms was off by 0.18 eV on average (8%), and missed our mark on the changes between like reactions (0.28 eV off, or about 100% of their mean size). On those molecules ωB97M-V (7%) and CCSD(T) (5%) met our marks. Taking SiF₂, SiCl₂, GeCl₂ or GeBr₂ out of a whole dimer on a perfect (100) terrace needed about twice the energy that their measured desorption temperatures imply (2.1 eV or 93% more, for an assumed prefactor of 10¹⁴ per second), which missed our mark, so a real face probably loses them by another route.", "In a random 44 steps with a whole barrier, a harder search from another seed moved that by a mean 0.04 eV (3%), and lowered no highest saddle by over 0.05 eV, but in two it found only a barrier 0.3 or 0.5 eV (5 or 48%) higher. Of eight with a partial or stray path, it lowered one by 1.05 eV (75% of those barriers' mean). Of 11 with no barrier, it gave a saddle in one. ", "Energies are electronic ones, extrapolated to no smearing, with no zero-point, thermal or entropy terms and no spin–orbit coupling. They hold for this slab and coverage, and the slab's size wasn't varied for this case.", "A surface that earlier steps prepared may not be in its lowest form. ", "The earlier steps leave the group in a pit, where its neighbours' new atoms can press on it, and its leaving relieves that strain. "], "doubts": ["The alloy is one random arrangement, with each layer half Ge and every dimer Si–Ge, whereas Ge gathers at a real face.", "Some of these results are doubtful; see the notes after them."], "reacting_bonds": {"mechanism_searched": "The reacting Si atom hands Cl to the Si atom below it, and leaves.", "site_and_mechanism": "directly", "bonds_to_form": ["Si42–Cl73"], "bonds_to_break": ["Si49–Cl73", "Si49–Si42"]}, "outcome": "Two saddles were found on the path. The step's largest rise is from the surface before the step to the products apart.", "values": [{"quantity": "barrier", "definition": "The energy of saddle 2 less that of the surface before the step. It's the path's largest rise from a minimum to a later saddle.", "eV": {"r²SCAN+rVV10": 0.86, "HSE06-D3(BJ)": 0.85, "rev-vdW-DF2": 0.66, "RPBE": 0.52, "ωB97M-V": 0.9}, "agreement": "The slab's 4 methods with dispersion span 0.24 eV, or 28% of r²SCAN+rVV10's value.", "zero_point_term_to_add_eV": {"r²SCAN+rVV10": -0.03}}, {"quantity": "reverse barrier", "definition": "The energy of saddle 2 less that of the path's end. It's the largest such rise on the way back from the path's end.", "eV": {"r²SCAN+rVV10": 0.22, "HSE06-D3(BJ)": 0.27, "rev-vdW-DF2": 0.23, "RPBE": 0.5, "ωB97M-V": 0.42}, "agreement": "The slab's 4 methods with dispersion span 0.20 eV, or 91% of r²SCAN+rVV10's value.", "zero_point_term_to_add_eV": {"r²SCAN+rVV10": -0.01}}, {"quantity": "largest rise", "definition": "Each method's own largest rise from one state to a later one, between the reactants and the products, among the states that it calculated. In r²SCAN+rVV10 it's from the surface before the step to the products apart. In r²SCAN+rVV10 its surface after the step lies 0.19 eV above the lowest product found, so a better way to the gas may need up to that much less.", "eV": {"r²SCAN+rVV10": 0.97, "HSE06-D3(BJ)": 1.06, "rev-vdW-DF2": 0.73, "RPBE": 0.52, "ωB97M-V": 0.9}, "agreement": "The slab's 4 methods with dispersion span 0.33 eV, or 34% of r²SCAN+rVV10's value.", "zero_point_term_to_add_eV": {"r²SCAN+rVV10": -0.05}}, {"quantity": "reaction energy", "definition": "The energy of the products apart less that of the surface before the step. It's negative where the step releases energy. The surface after was relaxed from this path's end, and may not be in its lowest form.", "eV": {"r²SCAN+rVV10": 0.97, "HSE06-D3(BJ)": 1.06, "rev-vdW-DF2": 0.73, "RPBE": -0.56, "ωB97M-V": 0.81}, "agreement": "The slab's 4 methods with dispersion agree on the sign, and span 0.33 eV, or 34% of r²SCAN+rVV10's value. RPBE, without dispersion, has the opposite sign to r²SCAN+rVV10.", "zero_point_term_to_add_eV": {"r²SCAN+rVV10": -0.05}}, {"quantity": "reaction energy to the lowest product found", "definition": "The same equation's energy, to the lowest product of a separate search over sites and conformers, which a learned potential proposed and DFT relaxed. No path to that product was calculated. This case's series take this value. Its route or site: directly. In it Si42 is bonded to Cl81, Si37, Si34 and Ge50; Cl81 is bonded to Si42.", "eV": {"r²SCAN+rVV10": 0.78, "HSE06-D3(BJ)": 0.87, "rev-vdW-DF2": 0.51, "RPBE": -0.84, "ωB97M-V": 0.68}, "agreement": "The slab's 4 methods with dispersion agree on the sign, and span 0.36 eV, or 46% of r²SCAN+rVV10's value. RPBE, without dispersion, has the opposite sign to r²SCAN+rVV10."}, {"quantity": "reaction energy before anything leaves", "definition": "The energy of the path's end less that of the surface before the step.", "eV": {"r²SCAN+rVV10": 0.64, "HSE06-D3(BJ)": 0.58, "rev-vdW-DF2": 0.44, "RPBE": 0.02, "ωB97M-V": 0.48}, "agreement": "The slab's 4 methods with dispersion agree on the sign, and span 0.20 eV, or 31% of r²SCAN+rVV10's value.", "zero_point_term_to_add_eV": {"r²SCAN+rVV10": -0.02}}, {"quantity": "desorption energy of what leaves", "definition": "The energy of the products apart less that of the path's end. It includes the surface's relaxation afterwards, and no barrier to it was searched for. In r²SCAN+rVV10 its surface after the step lies 0.19 eV above the lowest product found, so a better way to the gas may need up to that much less.", "eV": {"r²SCAN+rVV10": 0.33, "HSE06-D3(BJ)": 0.48, "rev-vdW-DF2": 0.3, "RPBE": -0.59, "ωB97M-V": 0.33}, "agreement": "The slab's 4 methods with dispersion agree on the sign, and span 0.18 eV, or 55% of r²SCAN+rVV10's value. RPBE, without dispersion, has the opposite sign to r²SCAN+rVV10.", "zero_point_term_to_add_eV": {"r²SCAN+rVV10": -0.03}}], "rate_constants": {"about": "log₁₀ of rates in s⁻¹ over one saddle at one site, by harmonic transition-state theory. Each takes its method's energies, and r²SCAN+rVV10's quantum vibrations of the atoms that the zero-point terms cover, with those under 50 cm⁻¹ raised to that. The spread is that of the methods with dispersion. It isn't the whole error, since tunnelling, other paths, anharmonic motion and the other atoms' entropy are left out. None is given where a barrier is too low for the theory, or from a molecule that the method binds by under 3kT. They haven't been checked against measurements, and aren't rates of growth or etching.", "tables": [{"of": "From the surface before the step over saddle 2. The products lie above this saddle, so the whole step can be far slower.", "rates": [{"celsius": 25, "log10_per_second": {"r²SCAN+rVV10": -1.1, "HSE06-D3(BJ)": -0.9, "rev-vdW-DF2": 2.2, "RPBE": 4.6, "ωB97M-V": -1.8}, "spread_in_decades": 4.0}, {"celsius": 250, "log10_per_second": {"r²SCAN+rVV10": 5.1, "HSE06-D3(BJ)": 5.2, "rev-vdW-DF2": 7.0, "RPBE": 8.3, "ωB97M-V": 4.7}, "spread_in_decades": 2.3}, {"celsius": 600, "log10_per_second": {"r²SCAN+rVV10": 8.4, "HSE06-D3(BJ)": 8.4, "rev-vdW-DF2": 9.5, "RPBE": 10.3, "ωB97M-V": 8.1}, "spread_in_decades": 1.4}]}, {"of": "Backwards from the path's end over saddle 2.", "rates": [{"celsius": 25, "log10_per_second": {"r²SCAN+rVV10": 8.2, "HSE06-D3(BJ)": 7.3, "rev-vdW-DF2": 8.1, "RPBE": null, "ωB97M-V": 4.9}, "spread_in_decades": 3.3}, {"celsius": 250, "log10_per_second": {"r²SCAN+rVV10": 9.8, "HSE06-D3(BJ)": 9.3, "rev-vdW-DF2": 9.7, "RPBE": null, "ωB97M-V": 7.9}, "spread_in_decades": 1.9}, {"celsius": 600, "log10_per_second": {"r²SCAN+rVV10": 10.6, "HSE06-D3(BJ)": 10.3, "rev-vdW-DF2": 10.6, "RPBE": null, "ωB97M-V": 9.5}, "spread_in_decades": 1.1}]}]}, "states": {"about": "All of these are r²SCAN+rVV10's, unless a key names another method. An atom's number is its place in the cell, and a bonded neighbour is any atom within about 1.3 times the sum of the covalent radii, which at a saddle can be a mere contact. Energies count from the surface before the step, with any arriving gas far away. An imaginary wavenumber is from DFT's curvature along a direction that the optimiser's model gave, so its size is a lower limit. Bader's charges are left out where their basins were doubtful, and on a slab with covalent bonds between like atoms, where their signs can mislead. Löwdin's are on another scale, and are too positive by the electrons that their orbitals miss, as their mean shows. A slab's gap and edges are those of the whole thin slab at its k-points, surface states and underside included, so they aren't the material's own. Those points omit Γ, so they can overstate even the slab's gap, and serve only to compare states. Where a molecule has no bound empty level, its LUMO is a state of its box. The dipole is the whole cell's, and is positive where its positive end is on top.", "in_order": [{"state": "the surface before the step", "is": "a minimum", "energy_eV": 0.0, "lengths_Å": {"Si42–Cl73": 3.12, "Si49–Cl73": 2.08, "Si49–Si42": 2.48}, "bonded_neighbours_Å": {"Si42": "Si37 2.42, Si34 2.45, Si49 2.48, Ge50 2.43", "Si49": "Cl83 2.07, Cl73 2.08, Cl81 2.08, Cl82 2.72, Si42 2.48", "Cl73": "Si49 2.08"}, "loewdin_charges_e": {"Si42": 0.05, "Si49": 0.87, "Cl73": -0.21, "mean of all atoms": 0.04}, "gap_eV": {"r²SCAN+rVV10": 1.6, "HSE06-D3(BJ)": 2.03}, "band_edges_from_the_vacuum_eV": {"r²SCAN+rVV10": {"highest_filled": -6.46, "lowest_empty": -4.86}, "HSE06-D3(BJ)": {"highest_filled": -6.75, "lowest_empty": -4.72}}, "dipole_e_Å": -1.01}, {"state": "the path's start", "is": "a minimum", "energy_eV": 0.0, "lengths_Å": {"Si42–Cl73": 3.12, "Si49–Cl73": 2.08, "Si49–Si42": 2.48}}, {"state": "saddle 1", "is": "a saddle", "energy_eV": 0.54, "lengths_Å": {"Si42–Cl73": 2.4, "Si49–Cl73": 2.72, "Si49–Si42": 2.41}, "angles_deg": {"Si49–Cl73–Si42": 56, "Si49–Si42–Cl73": 69}, "imaginary_wavenumber_per_cm": 98, "bonded_neighbours_Å": {"Si42": "Cl73 2.40, Si49 2.41, Si34 2.47, Si37 2.54, Ge50 2.41", "Si49": "Cl83 2.05, Cl81 2.08, Cl82 2.25, Cl73 2.72, Si42 2.41", "Cl73": "Si42 2.40, Si49 2.72"}, "loewdin_charges_e": {"Si42": 0.2, "Si49": 0.83, "Cl73": -0.33, "mean of all atoms": 0.04}, "gap_eV": {"r²SCAN+rVV10": 1.56, "HSE06-D3(BJ)": 1.99}, "dipole_e_Å": -0.88}, {"state": "intermediate 1", "is": "a minimum", "energy_eV": 0.52, "lengths_Å": {"Si42–Cl73": 2.28, "Si49–Cl73": 3.0, "Si49–Si42": 2.43}}, {"state": "saddle 2", "is": "a saddle", "energy_eV": 0.86, "lengths_Å": {"Si42–Cl73": 2.18, "Si49–Cl73": 3.22, "Si49–Si42": 3.09}, "angles_deg": {"Si49–Cl73–Si42": 67, "Si49–Si42–Cl73": 73}, "imaginary_wavenumber_per_cm": 57, "bonded_neighbours_Å": {"Si42": "Cl73 2.18, Cl84 2.65, Ge50 2.39, Si34 2.45, Si37 2.54", "Si49": "Cl83 2.07, Cl81 2.07, Cl82 2.41", "Cl73": "Si42 2.18"}, "loewdin_charges_e": {"Si42": 0.38, "Si49": 0.58, "Cl73": -0.23, "mean of all atoms": 0.04}, "gap_eV": {"r²SCAN+rVV10": 1.56, "HSE06-D3(BJ)": 1.97}, "dipole_e_Å": -0.95, "other_bonds_since_the_reactants": "Si42–Cl84 formed"}, {"state": "the path's end", "is": "a minimum", "energy_eV": 0.64, "lengths_Å": {"Si42–Cl73": 2.09, "Si49–Cl73": 3.49, "Si49–Si42": 4.13}, "bonded_neighbours_Å": {"Si42": "Cl73 2.09, Si34 2.35, Si37 2.44, Ge50 2.40", "Si49": "Cl81 2.08, Cl83 2.09, Cl82 2.70", "Cl73": "Si42 2.09"}, "loewdin_charges_e": {"Si42": 0.37, "Si49": 0.48, "Cl73": -0.16, "mean of all atoms": 0.04}, "gap_eV": {"r²SCAN+rVV10": 1.52, "HSE06-D3(BJ)": 2.0}, "dipole_e_Å": -1.18}, {"state": "the surface after the step", "is": "a minimum", "lengths_Å": {"Si42–Cl73": 2.09}, "bonded_neighbours_Å": {"Si42": "Cl73 2.09, Si34 2.35, Si37 2.44, Ge50 2.39", "Cl73": "Si42 2.09"}, "loewdin_charges_e": {"Si42": 0.36, "Cl73": -0.17, "mean of all atoms": 0.04}, "gap_eV": {"r²SCAN+rVV10": 1.59, "HSE06-D3(BJ)": 2.02}, "band_edges_from_the_vacuum_eV": {"r²SCAN+rVV10": {"highest_filled": -6.4, "lowest_empty": -4.82}, "HSE06-D3(BJ)": {"highest_filled": -6.7, "lowest_empty": -4.68}}, "dipole_e_Å": -0.98}, {"state": "the leaving gas", "is": "a molecule of SiCl₂", "bonded_neighbours_Å": {"Si49": "Cl83 2.08, Cl81 2.08"}, "loewdin_charges_e": {"Si49": 0.6, "mean of all atoms": 0.06}, "homo_lumo_gap_eV": {"r²SCAN+rVV10": 3.3, "HSE06-D3(BJ)": 4.12}}]}, "structures": {"about": "Positions in Å of the reacting groups and the atoms that hold them, with the vacuum along +z. The minima and saddles are r²SCAN+rVV10's. The slab is periodic in its plane, so two bonded atoms may be printed a cell apart.", "the path's start": "Si34 5.60 8.24 12.79; Si37 8.22 5.58 12.57; Si42 7.03 6.87 14.24; Si49 6.32 6.32 16.55; Ge50 9.05 7.88 15.14; Cl73 5.90 8.35 16.74; Cl81 8.16 5.86 17.43; Cl82 6.33 3.66 15.98; Cl83 5.10 5.63 18.07; Cl84 4.05 5.78 15.16", "saddle 1": "Si34 5.58 8.24 12.76; Si37 8.18 5.63 12.62; Si42 7.00 7.04 14.38; Si49 6.55 5.84 16.42; Ge50 9.11 7.85 15.20; Cl73 6.00 8.48 16.02; Cl81 8.37 5.57 17.39; Cl82 6.29 3.63 16.11; Cl83 5.32 6.01 18.04; Cl84 4.14 5.73 15.15", "saddle 2": "Si34 5.63 8.30 12.65; Si37 8.12 5.59 12.64; Si42 6.99 7.14 14.31; Si49 7.34 5.69 17.02; Ge50 9.12 7.80 15.18; Cl73 6.00 8.36 15.82; Cl81 8.75 4.96 18.35; Cl82 6.55 3.48 16.50; Cl83 5.74 6.11 18.27; Cl84 4.84 5.72 14.90", "the path's end": "Si34 5.61 8.43 12.48; Si37 8.10 5.56 12.58; Si42 7.00 7.25 13.96; Si49 7.75 5.73 17.72; Ge50 8.98 7.87 15.16; Cl73 5.65 7.46 15.54; Cl81 8.87 5.50 19.47; Cl82 7.40 3.07 17.34; Cl83 5.84 5.96 18.55; Cl84 5.66 4.51 15.16"}, "notes_on_the_results": {"doubts": ["The layer is crowded, with a Cl of the reacting atom 3.10 Å from another atom's, and the energies include that strain or its relief."]}, "run_times": ["search for the lowest product with the learned potential PET-MAD and D3(BJ), 3 runs (82 to 84 atoms): 158 to 223 s each on 16 vCPUs (AMD EPYC, Intel Xeon).", "r²SCAN+rVV10 relaxation, with the learned potential PET-MAD choosing the steps, 14 runs (80 to 84 atoms): 36 to 125 s each on 16 vCPUs (AMD EPYC, Intel Xeon).", "r²SCAN+rVV10 single point, with a search for lower electronic states, 19 runs (80 to 84 atoms): 71 to 275 s each on 16 vCPUs (AMD EPYC, Intel Xeon).", "r²SCAN+rVV10 relaxation of a molecule in the DFT code, with the learned potential PET-MAD choosing the steps, 2 runs (2 to 3 atoms): 10 to 12 s each on 8 vCPUs (AMD EPYC).", "r²SCAN+rVV10 single point of a molecule in the DFT code, with a search for lower electronic states, 2 runs (2 to 3 atoms): 13 to 44 s each on 8 vCPUs (AMD EPYC, Intel Xeon).", "relaxations with the learned potential PET-MAD and D3(BJ) (84 atoms): 131 s on 8 vCPUs (AMD EPYC).", "search for the step's paths with the learned potential PET-MAD and D3(BJ) (84 atoms): 1,331 s on 16 vCPUs (Intel Xeon).", "starts for a second search with the learned potential PET-MAD and D3(BJ) (84 atoms): 263 s on 8 vCPUs (AMD EPYC).", "searches for saddles and their ends with a learned potential, and not DFT (84 atoms): 144 s on one shared H100.", "r²SCAN+rVV10 search for saddles and their ends in the DFT code, with the learned potential PET-MAD choosing the steps (84 atoms): 1,290 s on 16 vCPUs (Intel Xeon).", "first guesses at the step's saddles with the learned potential PET-MAD and D3(BJ) (84 atoms): 290 s on 16 vCPUs (AMD EPYC).", "relaxations with a learned potential, and not DFT (81 atoms): 13 s on one shared H100.", "checks of the proposed structures with the learned potential PET-MAD and D3(BJ) (84 atoms): 21 s on 8 vCPUs (AMD EPYC).", "rev-vdW-DF2 single point, with a search for lower electronic states, 2 runs (81 to 84 atoms): 63 to 69 s each on 16 vCPUs (AMD EPYC).", "RPBE single point, with a search for lower electronic states, 2 runs (81 to 84 atoms): 49 to 119 s each on 16 vCPUs (AMD EPYC, Intel Xeon).", "HSE06-D3(BJ) single point, with a search for lower electronic states, 2 runs (81 to 84 atoms): 16 to 20 s each on one H200.", "ωB97M-V single point, with a search for lower electronic states, 2 runs (81 to 84 atoms): 44 to 45 s each on one H200.", "rev-vdW-DF2 single point of a molecule in the DFT code, with a search for lower electronic states (3 atoms): 18 s on 8 vCPUs (AMD EPYC).", "RPBE single point of a molecule in the DFT code, with a search for lower electronic states (3 atoms): 12 s on 8 vCPUs (AMD EPYC).", "HSE06-D3(BJ) single point of a molecule in the DFT code, with a search for lower electronic states (3 atoms): 19 s on 8 vCPUs (Intel Xeon).", "ωB97M-V single point of a molecule in the DFT code, with a search for lower electronic states (3 atoms): 37 s on 8 vCPUs (AMD EPYC).", "rev-vdW-DF2 single points on 4 structures in the DFT code, with a search for lower electronic states (84 atoms): 255 s on 16 vCPUs (AMD EPYC).", "RPBE single points on 4 structures in the DFT code, with a search for lower electronic states (84 atoms): 251 s on 16 vCPUs (AMD EPYC).", "HSE06-D3(BJ) single points on 4 structures in the DFT code, with a search for lower electronic states (84 atoms): 62 s on one H200.", "ωB97M-V single points on 4 structures in the DFT code, with a search for lower electronic states (84 atoms): 175 s on one H200.", "r²SCAN+rVV10 force constants by finite differences in the DFT code, 5 runs (81 to 84 atoms): 332 to 1,766 s each on 16 vCPUs (AMD EPYC, Intel Xeon).", "r²SCAN+rVV10 force constants by finite differences in the DFT code (3 atoms): 62 s on 8 vCPUs (Intel Xeon)."]}